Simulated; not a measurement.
{"formula": "Ga2O3", "space_group": "C2/m", "property": "the band gap in the modified Becke–Johnson potential, a semilocal stand-in for a hybrid", "method": {"name": "the mBJ potential, starting from the crystal as relaxed in r²SCAN", "program": "VASP 6.6.1", "run_in": "mBJ", "in_general": "Tran and Blaha's potential (2009) is made for gaps. It is self-consistent on the ground state's structure and magnetic order, without spin–orbit coupling. In our tests against measured gaps, it erred by 0.2 eV without bias for 29 common s–p semiconductors, where r²SCAN was 0.55 too low. mBJ averaged 0.7 too low for wide-gap insulators, 0.4 for empty d shells and 1.3 for copper(I). Open d shells can be far off. VASP gives the potential and its levels, and our own scripts find the band edges.", "caveats": ["The authors of mBJ fitted its two parameters to the measured band gaps of 23 solids, and this crystal may have been among them."]}, "values": {"band_gap_in_mBJ_in_eV": 4.62, "excess_of_the_least_direct_gap_over_the_band_gap_in_mBJ_in_eV": 0.05}, "structure": {"cell": {"a": 12.257, "b": 3.039, "c": 5.808, "beta": 103.8}, "sites": [["Ga", "4i", 0.0905, 0, 0.2948], ["Ga", "4i", 0.3413, 0, 0.1855], ["O", "4i", 0.1642, 0, 0.6091], ["O", "4i", 0.1733, 0, 0.0635], ["O", "4i", 0.4963, 0, 0.7562]], "relaxed_in": "r²SCAN", "starting_structure": "a measured one from the Crystallography Open Database"}, "notes_on_the_results": {"notes": ["Band gap in mBJ, by VASP, on the structure that r²SCAN gave: 4.62 eV, indirect, from a point near k = (1, 0.1, −0.5) to Γ. The least direct gap is 4.67 eV, at Γ. Here k is in the reciprocal axes of the conventional cell.", "The potential's strength c, which follows from the cell's mean of |∇ρ|/ρ, is 1.42. Becke and Johnson's own potential has c = 1.", "Band gap in r²SCAN itself, by our DFT code in the ground state: 3.02 eV, indirect, from a point near k = (1, 0.1, −0.5) to Γ."]}, "run_times": {"this_calculation": ["VASP, mBJ ground state and band-edge search (10 atoms, 96 k-points): 75 s on 16 vCPUs (AMD EPYC)."]}}